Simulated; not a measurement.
{"formula": "InSe3", "space_group": "P1", "property": "Pockels effect", "method": {"name": "r²SCAN perturbation theory for χ⁽²⁾, the Raman tensors and the Born charges, and r²SCAN+rVV10 finite displacements for the vibrations at Γ, in a clamped cell at 0 K and at low optical frequency", "program": "The DFT code, with our own scripts for combining those by Veithen, Gonze and Ghosez's formula", "known_error": "In our tests on three crystals whose gaps in r²SCAN are under 1.5 eV, CdSe's r was 0.9 times the measured one, GaAs's 1.4 times, and CuCl's had the wrong sign."}, "notes": ["r is in Voigt's notation, with x along a and y in the plane of a and b. Symmetry gives the entries that aren't listed, and all change sign in the inverted crystal.", "Each largest value is over all polarisations of the light and directions of the field. The field's sense, which isn't given, is the one that makes r positive, and its parts' signs follow that.", "A field E changes the refractive index n by −n³rE/2.", "The electrons' and the ions' parts are given for the six largest entries only."], "caution": "The crystal's structure or ground state is in some doubt; see the notes after the results.", "structure": {"cell": {"a": 4.08, "b": 6.962, "c": 8.953, "alpha": 69.69, "beta": 78.94, "gamma": 77.81}, "sites": [["In", "1a", 0, 0, 0], ["In", "1a", 0.4384, 0.7102, 0.3878], ["Se", "1a", 0.03, 0.6368, 0.2178], ["Se", "1a", 0.0359, 0.0206, 0.7051], ["Se", "1a", 0.2864, 0.4695, 0.6763], ["Se", "1a", 0.3289, 0.1021, 0.3473], ["Se", "1a", 0.3964, 0.2156, 0.0603], ["Se", "1a", 0.8138, 0.7211, 0.724]], "relaxed_in": "r²SCAN+rVV10", "starting_structure": "a calculated one from the Alexandria database"}, "values": {"largest_r_pm_per_V": 9.59, "largest_n3r_pm_per_V": 213, "largest_n3r_over_the_permittivity_along_the_field_pm_per_V": 22.7, "of_the_largest_r": {"light_polarised": "at θ = 54° from z and φ = −97° from x", "field": "at θ = 59° from z and φ = −111° from x", "electrons_part_pm_per_V": 6.03, "ions_part_pm_per_V": 3.57, "clamped_permittivity_along_the_field": 9.91, "vibrations_that_give_most": [{"frequency_cm-1": 36, "part_pm_per_V": 0.95, "kinetic_energy": "82% on Se and 18% on In"}, {"frequency_cm-1": 119, "part_pm_per_V": 0.86, "kinetic_energy": "98% on Se"}, {"frequency_cm-1": 202, "part_pm_per_V": 0.78, "kinetic_energy": "59% on Se and 41% on In"}]}, "of_the_largest_n3r": {"light_polarised": "at θ = 45° from z and φ = −100° from x", "field": "at θ = 60° from z and φ = −105° from x", "refractive_index": 2.833, "r_pm_per_V": 9.38, "electrons_part_pm_per_V": 5.85, "ions_part_pm_per_V": 3.53, "vibrations_that_give_most": [{"frequency_cm-1": 36, "part_pm_per_V": 0.96, "kinetic_energy": "82% on Se and 18% on In"}, {"frequency_cm-1": 202, "part_pm_per_V": 0.79, "kinetic_energy": "59% on Se and 41% on In"}]}, "of_the_largest_n3r_over_the_permittivity": {"light_polarised": "at θ = 43° from z and φ = −101° from x", "field": "at θ = 64° from z and φ = −95° from x", "refractive_index": 2.845, "r_pm_per_V": 9.14, "electrons_part_pm_per_V": 5.67, "ions_part_pm_per_V": 3.47, "clamped_permittivity_along_the_field": 9.24, "vibrations_that_give_most": [{"frequency_cm-1": 36, "part_pm_per_V": 0.88, "kinetic_energy": "82% on Se and 18% on In"}, {"frequency_cm-1": 202, "part_pm_per_V": 0.79, "kinetic_energy": "59% on Se and 41% on In"}]}, "r_pm_per_V": {"r11": 5.25, "r22": -4.04, "r21": -3.93, "r42": 3.81, "r32": -3.68, "r23": 3.46, "r33": 2.22, "r43": -1.84, "r13": -1.77, "r51": -1.77, "r63": 1.74, "r62": -1.39, "r53": 1.01, "r41": 0.86, "r31": 0.75, "r61": -0.72, "r12": 0.38, "r52": 0.26}, "electrons_parts_pm_per_V": {"r11": 3.79, "r22": -2.35, "r21": -1.62, "r42": 2.32, "r32": -1.26, "r23": 2.75}, "ions_parts_pm_per_V": {"r11": 1.46, "r22": -1.69, "r21": -2.32, "r42": 1.48, "r32": -2.42, "r23": 0.71}, "refractive_indices_for_light_polarised": {"at θ = 83° from z and φ = −29° from x": 2.655, "at θ = 77° from z and φ = −121° from x": 2.785, "at θ = 15° from z and φ = 89° from x": 3.08}}, "ground_state": {"method": "r²SCAN+rVV10", "program": "dft", "energy_above_hull_meV_per_atom": 63, "magnetic_order": "none"}, "notes_on_the_results": {"notes": ["The electrons' response keeps r²SCAN's own gap, which is about 0.9 eV on its k-mesh, though a mesh can miss the band edges. The cell is clamped, as above its acoustic resonances, so the part that a piezoelectric strain adds is left out.", "The remaining notes are on the crystal's structure and ground state.", "At its size, the gap in r²SCAN+rVV10 is typically 20 to 40% too narrow, by our tests, and can be under half the real one."]}, "run_times": {"this_property": ["r²SCAN DFPT Raman tensors and χ⁽²⁾ with their ground state (8 atoms, 72 k-points, 300-point k-mesh for the density and further k-points of its own for the field's response): 12 min on 16 vCPUs (AMD EPYC).", "r²SCAN+rVV10 finite-difference Γ-point phonons with their ground state (8 atoms, 112 k-points): 4.8 min on 16 vCPUs (Intel Xeon).", "r²SCAN DFPT permittivity and Born charges with their ground state (8 atoms, 112 k-points, further k-points of its own for the field's response): 7 s on one H100 GPU.", "Together these used 4.6 vCPU-hours and 7 s of an H100."]}}